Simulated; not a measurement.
{"material": "amorphous Ti₅₇Te₄₃ oxide", "nominal_atomic_percent": {"O": 66.67, "Te": 14.33, "Ti": 19.0}, "how_its_cells_were_made": "The learned potential PET-MAD-S 1.6 cooled 6 melts of about 100 atoms (starting temperature 2800 to 3400 K) at 62 to 75 K/ps, with its pressure corrected to DFT's, to 45% of their starting temperature, and then to 300 K in a few ps. VASP, in r²SCAN+rVV10 without spin, then relaxed each glass's atoms and volume at 0 K. Springs kept the hot anions from pairing. So fast a quench leaves more disorder than a real glass has, and the composition may really crystallise or unmix.", "cell": "Number 6 of 6. One cell's values scatter about the glass's.", "atoms_in_the_cell": {"O": 68, "Te": 15, "Ti": 19}, "structure": {"method": "A learned potential's quench, last relaxed in r²SCAN+rVV10 by our DFT code.", "cubic_cell_side_angstrom": 11.271, "positions_angstrom": {"O": [[9.18, 4.57, 1.88], [2.83, 9.13, 10.46], [5.63, 1.17, 7.6], [0.19, 4.97, 0.41], [1.44, 11.04, 3.49], [5.8, 2.72, 9.79], [7.15, 5.39, 0.02], [8.52, 4.56, 5.62], [5.52, 2.83, 1.24], [8.42, 9.47, 7.81], [10.53, 4.74, 4.05], [7.07, 0.02, 9.25], [10.12, 2.47, 0.83], [3.04, 4.12, 4.82], [8.53, 0.98, 7.23], [7.66, 3.23, 7.61], [6.17, 9.5, 4.38], [6.64, 4.35, 3.53], [11.1, 0.31, 1.44], [0.81, 7.57, 7.77], [10.06, 0.06, 3.97], [3.11, 7.38, 6.35], [8.49, 8.7, 4.39], [8.26, 0.81, 1.69], [10.58, 10.53, 6.79], [1.15, 0.46, 10.46], [1.65, 4.83, 2.62], [8.61, 9.93, 10.95], [10.75, 6.81, 9.91], [6.6, 0.86, 5.04], [1.71, 9.75, 6.09], [9.69, 9.15, 2.11], [8.43, 6.41, 3.65], [5.35, 6.92, 8.21], [8.11, 7.14, 8.96], [1.16, 5.32, 6.12], [10.32, 6.94, 5.58], [4.87, 7.09, 11.15], [2.28, 1.81, 8.13], [4.01, 0.37, 9.67], [0.86, 1.13, 5.53], [0.52, 2.96, 9.96], [8.3, 1.76, 10.26], [1.85, 9.01, 1.84], [3.76, 0.28, 5.76], [3.8, 9.58, 7.9], [2.95, 6.86, 9.15], [3.63, 1.16, 1.49], [10.45, 3.16, 6.51], [7.28, 8.02, 1.21], [0.03, 9.16, 0.12], [7.27, 7.45, 6.3], [3.54, 4.61, 7.88], [4.73, 2.34, 3.92], [5.87, 9.07, 9.37], [0.02, 9.1, 4.04], [5.19, 3.34, 6.15], [5.29, 5.69, 5.74], [8.82, 2.52, 4.08], [4.25, 5.66, 3.27], [10.12, 5.48, 7.77], [3.19, 3.04, 10.5], [10.96, 6.86, 2.46], [1.24, 4.96, 8.8], [9.24, 4.32, 10.16], [0.2, 2.32, 3.09], [6.14, 9.95, 6.9], [5.92, 0.46, 0.3]], "Te": [[6.95, 7.53, 4.44], [9.17, 8.34, 0.5], [9.44, 10.94, 8.24], [2.48, 5.73, 4.05], [5.29, 1.28, 2.35], [5.39, 4.94, 7.48], [1.61, 8.1, 0.18], [6.14, 6.47, 1.12], [0.67, 1.97, 0.39], [2.25, 0.08, 8.95], [10.16, 7.32, 8.15], [7.39, 10.45, 5.48], [3.51, 9.27, 6.03], [1.73, 1.62, 3.94], [8.39, 3.58, 0.36]], "Ti": [[11.0, 4.9, 9.97], [8.8, 2.77, 6.13], [11.1, 5.11, 2.26], [0.25, 9.96, 2.22], [10.05, 7.67, 3.99], [7.09, 1.95, 8.69], [10.66, 5.01, 5.93], [2.3, 3.45, 8.99], [8.45, 4.45, 3.77], [6.96, 8.07, 8.07], [9.73, 1.33, 2.83], [5.48, 10.73, 8.52], [7.7, 0.3, 0.03], [2.07, 6.35, 7.53], [4.28, 7.9, 9.56], [4.99, 4.27, 4.41], [0.3, 10.6, 5.23], [5.03, 1.49, 5.81], [4.66, 2.01, 10.99]]}}, "density": {"method": "The volume that VASP's r²SCAN+rVV10 gave after the learned potential's quench.", "known_error": "It was 4% from the measured density (root mean square) in 45 oxide glasses and dense films.", "g_per_cm3": 4.54}, "thermal_conductivity": {"method": "Calculated by the harmonic theory of Allen and Feldman, in r²SCAN+rVV10 without spin, by our plane-wave PAW DFT code. That relaxed the cell's atoms again at its volume, to 0.003 eV/Å, and found its force constants by perturbation theory, at 500 eV and Γ. They were interpolated to 4×4×4 wavevectors, with the long-ranged forces of the Born charges. A mode's diffusivity sums its couplings to the others by the heat flux, and we gave that sum's delta function a Gaussian's standard deviation of 1.1 meV, which is four spacings of the lower half of the modes. The modes have Bose–Einstein statistics, and the structure is frozen at every temperature. Anharmonicity, the long free paths of sound waves, any electrons' heat and a film's interfaces are left out.", "known_error": "It usually reads low, and it failed its check on films. For about 55 bulk oxide glasses at room temperature, it gave a median 0.8 of the measured value, and 0.65 to 1.1 for eight in ten. About a quarter of those were measured as diffusivities, which we multiplied by our own heat capacities. For 19 oxide and nitride films the median was 0.8 too, but that range was 0.5 to 1.6, and it predicted the changes between one laboratory's films no better than assuming none. In–Zn and In–Ga–Zn oxides read 0.45 to 0.75, and no oxide of Hf or Zr could be checked. Other temperatures are nearly unchecked, and the cold values can be much lower still, as Si₃N₄'s was at 100 K.", "cautions": ["Some of these results are doubtful; see the notes after them."], "at_300_k_w_per_m_k": 0.705, "along_x_y_and_z_at_300_k_w_per_m_k": [0.716, 0.711, 0.688], "by_temperature_w_per_m_k": {"100 K": 0.341, "150 K": 0.474, "200 K": 0.575, "250 K": 0.65, "300 K": 0.705, "400 K": 0.777, "500 K": 0.818, "600 K": 0.844}, "notes_on_the_results": {"cautions": ["In this cell, some interpolated modes away from Γ are imaginary, and are left out."]}}, "dielectric_response": {"method": "Perturbation theory in r²SCAN+rVV10 by our DFT code, on a shifted 2×2×2 mesh, with the ions' part from the harmonic modes at Γ. One soft mode can dominate that part in a cell.", "known_error": "These weren't themselves checked against measurements. In 356 oxide cells both constants were a median 2% above those of a method in VASP, whose static constant erred by about 25% against measured oxides. That one was 1.6 to 1.8 times too high for five of nine films with much La or Zr, and only 0.4 to 0.6 of the four highest measured constants, those of Nb₂O₅, SrTa₂O₆, LaLuO₃ and a bismuth borate.", "electronic_dielectric_constant": 4.79, "static_dielectric_constant": 30.5, "mean_born_charges_e": {"O": -2.4, "Te": 4.31, "Ti": 5.17}}, "run_times": ["r²SCAN+rVV10 relaxation, perturbation theory with a field and Allen–Feldman sums in our DFT code (102 atoms): 675 s on 16 vCPUs (AMD EPYC)."]}